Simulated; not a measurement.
{"formula": "Ni6IrPd", "space_group": "P4/mmm", "property": "optical response and colour of a metal", "method": {"name": "r²SCAN", "program": "dft", "known_error": "In our tests on 21 metals, its reflectance near 633 nm missed the measured one by 4 percentage points in the median, but by 19 to 28 in copper, TiN and AuAl₂, and in an earlier test by 38 in VN."}, "notes": ["The spectrum is that of independent particles, without local fields or spin–orbit coupling. The free electrons' damping isn't calculated, but taken as 0.1 eV. The transitions between bands are smeared by 0.1 eV, and their lifetimes, which would smooth peaks and dips, are left out.", "A reflectance is a flat surface's at normal incidence, and the colour is that of its mirror reflection in daylight. They and ε are means over polarisations. The film is free-standing and has that mean ε, and the sunlight is AM1.5G. The sphere is far smaller than the wavelength, and a value for a range is a mean over photon energy.", "These are the figures of the magnetic order that is given, and can change much with that order. The plasma energy and colour can be far off if the moments are false.", "The lowest plasmon is taken as the first energy at which ε₁ rises through zero with an ε₂ under 2, or under 5 if that zero is sharp.", "The remaining notes are on the crystal's structure and ground state.", "The magnetic orders were compared without spin–orbit coupling, which is strong on Ir, and can change which is lowest.", "r²SCAN can give a metal moments that are too large, or that the real one lacks, and can choose the wrong order."], "values": {"unscreened_plasma_energy_of_free_electrons_eV": 5.84, "least_unscreened_plasma_energy_over_polarisations_eV": 5.5, "polarisation_of_plasmon_and_onset": "none, as they are those of the mean ε", "lowest_plasmon_eV": null, "interband_onset_eV": null, "reflectance_percent": {"450 nm": 67, "550 nm": 71, "633 nm": 71, "650 nm": 70}, "permittivity_at_633_nm": {"ε1": -16, "ε2": 27}, "interband_ε2": {"0.5 eV": 108, "0.75 eV": 58, "1 eV": 44, "1.25 eV": 39, "1.5 eV": 32, "2 eV": 26, "3 eV": 12, "5 eV": 4.7}, "plasmonic_quality_−ε1/ε2_at_633_nm": 0.58, "colour_CIELAB": {"L*": 87, "a*": -1, "b*": 2, "C*": 2}, "sunlight_absorbed_by_an_opaque_piece_percent": 27, "daylight_through_a_10_nm_film_percent": 17, "width_of_hyperbolic_range_eV": 0.0, "absorption_of_a_small_sphere_in_water_um2_per_um3": {"400 to 700 nm": 12, "700 to 1350 nm": 3.2}, "mean_interband_ε2_from_800_to_2500_nm": 52}, "structure": {"cell": {"a": 3.603, "c": 7.209}, "sites": [["Ni", "1a", 0, 0, 0], ["Ni", "1b", 0, 0, 0.5], ["Ni", "4i", 0, 0.5, 0.2463], ["Ir", "1c", 0.5, 0.5, 0], ["Pd", "1d", 0.5, 0.5, 0.5]], "relaxed_in": "r²SCAN", "starting_structure": "a calculated one from the Alexandria database"}, "ground_state": {"method": "r²SCAN", "program": "dft", "energy_above_hull_meV_per_atom": 32, "magnetic_order": "ferromagnetic"}, "notes_on_the_results": {"notes": ["The free electrons' plasma energy is 5.84 eV (6.0 across c and 5.5 along c). The mean ε₁ first rises through zero at 8.27 eV, but with an ε₂ of 2.8 that is too damped to count as a plasmon. With such a loss a zero counts only if its width is under a fifth of its energy, and this one's width is 5.69 eV. The mean ε has no plasmon up to 24 eV.", "The mean ε₂ of the transitions between bands is already over 1 at 0.3 eV, the lowest energy that is looked at, so no onset is given.", "At 633 nm, depending on the polarisation, it reflects 70% across c and 72% along c, a contrast of 2 points.", "The absorption of a small sphere of it in water has no strong, clear peak between 0.5 and 5 eV, but rises to 112 μm² per μm³ by 5 eV. The sphere's plasmon needs ε₁ near −3.5 and a small ε₂."]}, "run_times": {"this_property": ["r²SCAN single point with independent-particle optics (8 atoms, 968 k-points, 484-point k-mesh for the optics, 147 bands, k·p interpolation between the k-points, spin-polarised): 4.4 min on 4 vCPUs (Intel Xeon)."]}}